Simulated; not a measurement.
{"material": "ZrGe₂ on AlGaN₂(0001)", "family": "contacts to nitride semiconductors", "design": {"semiconductor": "AlGaN2", "face": "(0001)", "contact": "ZrGe2"}, "name": "ZrGe₂ on AlGaN₂(0001)", "semiconductor": "AlGaN2", "semiconductor_face": "(0001)", "contact": "ZrGe2", "contact_structure": "C49", "contact_space_group": "Cmcm", "spin": "none, so any magnetic order is left out", "terminating_element": null, "segregated_element": null, "method": "Periodic cells of alternating semiconductor and contact, each with two interfaces and its own orientation of the contact, which takes the strain. The learned potential PET-MAD chose each cell's endings and arrangement. Our DFT code then relaxed all but the semiconductor's middle in r²SCAN (PAW, 480 eV). A barrier joins r²SCAN's Fermi level to the bulk's HSE06 band edges through the electrostatic potential in that middle, with spin–orbit coupling in the valence edge. It is the named face's, and the interface energy is the mean of that face's and the opposite one's. The interface energy is against the bulk semiconductor and the strained contact, whose strain energy is the learned potential's, at the chemical potentials given, which are in the middle of any range that is left free, and against the pure element for any added atoms. That with no reservoir has each cell at the potentials that favour it least, of those that the two crystals allow with the difference between the two mixed elements held as given. A relaxation has settled once its forces are under 0.12 eV/Å and the next step promises under 0.03 eV, or once they are under 0.35 eV/Å and two steps have gained under 0.03 eV.", "check_against_measurements": {"summary": "This method failed its comparison with measurements on such contacts. Against published electron barriers of 13 contacts on GaN and AlN, it was 1.16 eV off (root mean square), though studies of n-type and p-type layers differ by more than that among themselves. Within one study, the difference between two contacts was 1.00 eV off, which is worse than the 0.42 eV of predicting none. AlGaN₂, BN, most compounds and interface energies are unchecked. That comparison came before the search was made to favour stoichiometric faces, and a rerun of most of its cases was still worse than predicting none. The calculated gaps of GaN and AlN are 3.15 and 5.61 eV, against a measured 3.43 (Liu et al., MRS Proceedings) and 6.02 (Physical Review B 82, 075208, 2010). So these values are this method's, and aren't known to be a real contact's.", "properties": {}}, "notes": ["with one cell, the barrier is that of the arrangement found, and another search could give a different one", "across this face the ordered alloy is a stack of pure planes, and each face is tried with only three of its four endings, so which parent compound's layer the contact meets, and a surplus of up to a plane, needn't be a preference", "on this polar face the barrier is rough, as the potential's slope in the semiconductor's middle is followed in a straight line to the face", "every interface is clean and at 0 K; the search lets the outer 3 to 4 Å of each crystal mix, which for a reactive metal can take up most or all of the contact, as that may be only 11 Å thick", "the search is short and can miss the lowest arrangement, and the barriers have no image lowering or band bending", "the k-mesh is shifted to leave out the zone's centre, so states at a band's very edge aren't sampled; a negative barrier means that the Fermi level lies in the band, and its size is rough", "VASP supplied the band edges' small steps from the k-mesh to the true extrema, and the spin–orbit shift", "the two mixed elements' chemical potentials differ as the energies of formation of AlN and GaN do, or as nearly as the contact allows", "in choosing the cells, any more or less N than a stoichiometric face has was priced at whichever end of the semiconductor's range of chemical potentials favours it least", "AlGaN₂ is an ordered crystal, which stands for the alloy with equal parts", "the search could add or remove outer atoms, so the element that meets the contact needn't be the one that usually ends this face"], "electron_barrier_eV": 1.58, "hole_barrier_eV": 2.61, "hse06_band_gap_eV": 4.18, "interface_energy_J_per_m2": 1.37, "interface_energy_with_no_reservoir_J_per_m2": 2.2, "values_are": "means over the cells", "cells_without_a_result": 0, "barrier_standard_error_eV": 0.27, "barrier_standard_error_is": "from the 0.27 eV by which such a contact's cells usually scatter", "chemical_potentials_against_the_elements_eV": {"Al": -2.6, "Ga": -0.65, "N": -0.65, "Zr": -0.94, "Ge": -0.47}, "cells": [{"contact_face": "(010)", "contact_strains_percent": [1.7, -2.3], "area_angstrom2": 42.8, "formula": "Al20Ga23Ge30N44Zr19", "electron_barrier_eV": 1.58, "hole_barrier_eV": 2.61, "interface_energy_J_per_m2": 1.37, "rough_electron_barrier_at_the_opposite_face_eV": 1.68, "depth_of_the_deepest_atom_whose_bonding_differs_from_the_bulks_angstrom": 5.1, "k_mesh": [6, 4, 1], "largest_force_eV_per_angstrom": 0.065, "relaxation_settled": true, "thickest_mixed_layer_angstrom": 0.4, "contact_atoms": 49, "contact_atoms_over_3.6_angstrom_from_the_semiconductors": 38, "structure_from_the_learned_potential": {"lattice_angstrom": [[0.0, 5.448, 0.0], [-7.864, -2.724, 0.0], [0.167, -1.657, 44.5]], "species": ["Zr", "Zr", "Zr", "Ge", "Ge", "Ge", "Ge", "Ge", "Ge", "Zr", "Zr", "N", "N", "N", "N", "Zr", "Ga", "Ga", "Ga", "Ga", "N", "N", "N", "N", "N", "Al", "Al", "Al", "Al", "Al", "N", "N", "N", "N", "N", "Ga", "Ga", "Ga", "Ga", "Ga", "N", "N", "N", "N", "N", "Al", "Al", "Al", "Al", "Al", "N", "N", "N", "N", "N", "Ga", "Ga", "Ga", "Ga", "Ga", "N", "N", "N", "N", "N", "Al", "Al", "Al", "Al", "Al", "N", "N", "N", "N", "N", "Ga", "Ga", "Ga", "Ga", "Ga", "Al", "Al", "N", "N", "N", "N", "Al", "Al", "N", "Al", "N", "N", "Ga", "N", "Ga", "Ga", "Ga", "N", "N", "Zr", "Ge", "Zr", "Zr", "Zr", "Ge", "Ge", "Ge", "Ge", "Ge", "Zr", "Zr", "Zr", "Ge", "Ge", "Ge", "Ge", "Ge", "Ge", "Zr", "Zr", "Zr", "Ge", "Ge", "Ge", "Ge", "Ge", "Ge", "Zr", "Zr", "Zr", "Ge", "Ge", "Ge", "Ge", "Ge", "Ge"], "cartesian_positions_angstrom": [[-3.935, -1.208, -15.804], [-1.28, 1.541, -15.778], [-6.581, 1.533, -15.741], [-3.902, 1.486, -15.048], [-6.57, -1.174, -14.859], [-1.333, 4.305, -14.856], [-2.577, 2.762, -13.339], [-4.964, 0.109, -13.246], [-0.135, 0.18, -13.055], [-5.22, 2.836, -12.75], [-7.752, 0.182, -12.357], [-4.98, 2.777, -10.646], [-1.27, 2.802, -10.589], [-6.432, 0.001, -10.514], [-3.083, -0.091, -10.442], [-3.09, 1.876, -10.156], [-4.777, -0.837, -9.936], [-1.411, 4.631, -9.857], [-6.502, 1.84, -9.824], [-7.829, -1.107, -9.72], [-3.137, 1.844, -7.98], [-4.738, -0.905, -7.954], [-1.553, 4.533, -7.881], [-6.297, 1.812, -7.881], [-0.001, 1.798, -7.802], [-3.15, 0.005, -7.382], [-4.715, 2.737, -7.346], [-1.579, 2.73, -7.301], [-6.281, -0.004, -7.297], [-0.002, 5.431, -7.248], [-6.285, 0.002, -5.42], [-3.15, 0.004, -5.472], [-4.716, 2.727, -5.453], [-0.0, -0.006, -5.388], [-1.582, 2.723, -5.422], [-7.865, -0.902, -4.752], [-4.71, -0.908, -4.765], [-6.281, 1.817, -4.75], [-1.588, 4.541, -4.756], [-3.152, 1.81, -4.766], [-7.864, -0.908, -2.798], [-4.718, -0.908, -2.798], [-6.291, 1.816, -2.798], [-1.573, 4.54, -2.798], [-3.145, 1.816, -2.798], [-6.291, 0.0, -2.226], [-3.145, 0.0, -2.226], [-4.718, 2.724, -2.226], [0.0, 0.0, -2.226], [-1.573, 2.724, -2.226], [-6.291, 0.0, -0.334], [-3.145, 0.0, -0.334], [-4.718, 2.724, -0.334], [0.0, 0.0, -0.334], [-1.573, 2.724, -0.334], [-7.864, -0.908, 0.334], [-4.718, -0.908, 0.334], [-6.291, 1.816, 0.334], [-1.573, 4.54, 0.334], [-3.145, 1.816, 0.334], [-7.864, -0.908, 2.3], [-4.718, -0.908, 2.3], [-6.291, 1.816, 2.3], [-1.573, 4.54, 2.3], [-3.145, 1.816, 2.3], [-6.291, 0.0, 2.872], [-3.145, 0.0, 2.872], [-4.718, 2.724, 2.872], [0.0, 0.0, 2.872], [-1.573, 2.724, 2.872], [-6.32, 0.01, 4.75], [-3.139, -0.007, 4.782], [-4.695, 2.685, 4.76], [-0.015, 0.007, 4.794], [-1.579, 2.744, 4.807], [-7.876, -0.9, 5.425], [-4.73, -0.921, 5.462], [-6.294, 1.827, 5.37], [-1.586, 4.556, 5.501], [-3.119, 1.789, 5.45], [-6.054, -0.064, 7.608], [-4.657, 2.924, 7.636], [-1.527, 4.614, 7.515], [-6.179, 1.818, 7.398], [-3.096, 1.871, 7.506], [-7.76, -0.861, 7.423], [0.13, 5.494, 8.029], [-1.464, 2.786, 8.065], [-4.702, -0.913, 8.616], [-3.038, 0.097, 8.279], [-7.551, 2.866, 9.897], [-1.353, 2.844, 9.963], [-7.776, -0.857, 10.82], [-2.862, 0.178, 10.184], [-4.502, -0.807, 10.534], [-1.302, 4.638, 10.803], [-2.718, 1.889, 10.991], [-6.094, 0.024, 11.28], [-4.326, 2.873, 11.343], [-6.274, 2.103, 11.395], [-1.218, 2.583, 13.198], [-6.444, -0.235, 13.589], [-3.802, 2.684, 13.58], [-1.145, -0.15, 13.59], [-3.789, -0.078, 14.106], [-6.416, 2.517, 14.142], [-2.394, 1.342, 15.736], [0.099, 3.824, 15.781], [-5.067, -1.48, 15.911], [-5.078, 1.236, 16.687], [0.184, 1.143, 16.697], [-2.476, 4.024, 16.699], [-6.38, 2.577, 18.879], [-3.76, -0.109, 18.874], [-1.139, 2.591, 18.86], [-3.756, 2.601, 18.861], [-1.14, -0.136, 18.867], [-6.386, -0.146, 18.86], [-5.073, -1.494, 21.065], [-2.451, 1.234, 21.069], [0.168, 3.947, 21.066], [-5.073, 1.23, 21.836], [-2.453, 3.955, 21.835], [0.17, 1.225, 21.834], [-3.766, 2.596, 23.579], [-1.144, -0.13, 23.576], [-6.386, -0.13, 23.575], [-3.769, -0.129, 24.352], [-1.143, 2.594, 24.345], [-6.388, 2.595, 24.352], [-5.078, 1.231, 26.547], [-2.446, 3.953, 26.528], [0.173, 1.243, 26.548], [-2.444, 1.223, 26.538], [0.173, 3.953, 26.55], [-5.081, -1.488, 26.548]]}, "structure_relaxed_in_r2scan": {"lattice_angstrom": [[0.0, 5.448, 0.0], [-7.864, -2.724, 0.0], [0.164, -1.514, 44.458]], "species": ["Zr", "Zr", "Zr", "Ge", "Ge", "Ge", "Ge", "Ge", "Ge", "Zr", "Zr", "N", "N", "N", "N", "Zr", "Ga", "Ga", "Ga", "Ga", "N", "N", "N", "N", "N", "Al", "Al", "Al", "Al", "Al", "N", "N", "N", "N", "N", "Ga", "Ga", "Ga", "Ga", "Ga", "N", "N", "N", "N", "N", "Al", "Al", "Al", "Al", "Al", "N", "N", "N", "N", "N", "Ga", "Ga", "Ga", "Ga", "Ga", "N", "N", "N", "N", "N", "Al", "Al", "Al", "Al", "Al", "N", "N", "N", "N", "N", "Ga", "Ga", "Ga", "Ga", "Ga", "Al", "Al", "N", "N", "N", "N", "Al", "Al", "N", "Al", "N", "N", "Ga", "N", "Ga", "Ga", "Ga", "N", "N", "Zr", "Ge", "Zr", "Zr", "Zr", "Ge", "Ge", "Ge", "Ge", "Ge", "Zr", "Zr", "Zr", "Ge", "Ge", "Ge", "Ge", "Ge", "Ge", "Zr", "Zr", "Zr", "Ge", "Ge", "Ge", "Ge", "Ge", "Ge", "Zr", "Zr", "Zr", "Ge", "Ge", "Ge", "Ge", "Ge", "Ge"], "cartesian_positions_angstrom": [[-3.956, -1.294, -15.776], [-1.303, 1.468, -15.778], [-6.58, 1.448, -15.751], [-3.91, 1.424, -14.998], [-6.594, -1.258, -14.902], [-1.339, 4.219, -14.862], [-2.606, 2.747, -13.305], [-5.056, 0.034, -13.286], [-0.158, 0.157, -13.102], [-5.251, 2.786, -12.739], [-7.768, 0.136, -12.448], [-4.985, 2.768, -10.62], [-1.257, 2.788, -10.568], [-6.417, 0.01, -10.479], [-3.056, -0.093, -10.406], [-3.083, 1.876, -10.213], [-4.769, -0.839, -9.937], [-1.384, 4.607, -9.841], [-6.498, 1.833, -9.812], [-7.807, -1.082, -9.706], [-3.143, 1.854, -7.989], [-4.736, -0.899, -7.938], [-1.547, 4.536, -7.863], [-6.298, 1.816, -7.857], [-0.001, 1.794, -7.783], [-3.147, 0.018, -7.396], [-4.712, 2.74, -7.35], [-1.585, 2.729, -7.307], [-6.28, -0.002, -7.296], [0.001, 5.431, -7.24], [-6.284, 0.002, -5.409], [-3.148, 0.009, -5.468], [-4.713, 2.729, -5.445], [0.001, -0.006, -5.372], [-1.582, 2.724, -5.416], [-7.865, -0.902, -4.755], [-4.707, -0.906, -4.769], [-6.277, 1.818, -4.752], [-1.589, 4.542, -4.761], [-3.151, 1.811, -4.766], [-7.864, -0.908, -2.798], [-4.718, -0.908, -2.798], [-6.291, 1.816, -2.798], [-1.573, 4.54, -2.798], [-3.145, 1.816, -2.798], [-6.291, 0.0, -2.226], [-3.145, 0.0, -2.226], [-4.718, 2.724, -2.226], [0.0, 0.0, -2.226], [-1.573, 2.724, -2.226], [-6.291, 0.0, -0.334], [-3.145, 0.0, -0.334], [-4.718, 2.724, -0.334], [0.0, 0.0, -0.334], [-1.573, 2.724, -0.334], [-7.864, -0.908, 0.334], [-4.718, -0.908, 0.334], [-6.291, 1.816, 0.334], [-1.573, 4.54, 0.334], [-3.145, 1.816, 0.334], [-7.864, -0.908, 2.3], [-4.718, -0.908, 2.3], [-6.291, 1.816, 2.3], [-1.573, 4.54, 2.3], [-3.145, 1.816, 2.3], [-6.291, 0.0, 2.872], [-3.145, 0.0, 2.872], [-4.718, 2.724, 2.872], [0.0, 0.0, 2.872], [-1.573, 2.724, 2.872], [-6.325, 0.006, 4.727], [-3.136, -0.016, 4.78], [-4.689, 2.672, 4.739], [-0.013, -0.002, 4.79], [-1.575, 2.733, 4.802], [-7.867, -0.907, 5.434], [-4.74, -0.936, 5.474], [-6.284, 1.815, 5.373], [-1.584, 4.545, 5.509], [-3.118, 1.781, 5.457], [-6.038, -0.091, 7.614], [-4.652, 2.924, 7.648], [-1.517, 4.597, 7.522], [-6.167, 1.799, 7.39], [-3.085, 1.867, 7.514], [-7.757, -0.877, 7.427], [0.142, 5.474, 8.04], [-1.448, 2.771, 8.107], [-4.705, -0.933, 8.634], [-3.034, 0.086, 8.291], [-7.534, 2.827, 9.895], [-1.305, 2.83, 10.008], [-7.754, -0.904, 10.9], [-2.846, 0.169, 10.18], [-4.483, -0.812, 10.548], [-1.278, 4.638, 10.796], [-2.652, 1.849, 11.072], [-6.062, 0.052, 11.294], [-4.288, 2.851, 11.327], [-6.225, 2.129, 11.384], [-1.185, 2.892, 13.345], [-6.423, -0.129, 13.583], [-3.806, 2.769, 13.571], [-1.127, 0.161, 13.484], [-3.758, 0.017, 14.103], [-6.418, 2.631, 14.138], [-2.438, 1.432, 15.76], [0.094, 3.945, 15.747], [-5.092, -1.394, 15.914], [-5.104, 1.327, 16.655], [0.15, 1.246, 16.659], [-2.486, 4.12, 16.655], [-6.413, 2.67, 18.85], [-3.781, -0.042, 18.846], [-1.164, 2.672, 18.83], [-3.783, 2.676, 18.825], [-1.164, -0.052, 18.831], [-6.412, -0.047, 18.824], [-5.097, -1.414, 21.031], [-2.475, 1.313, 21.042], [0.146, 4.029, 21.042], [-5.097, 1.307, 21.795], [-2.476, 4.033, 21.795], [0.146, 1.304, 21.795], [-3.786, 2.664, 23.541], [-1.163, -0.06, 23.545], [-6.404, -0.061, 23.544], [-3.785, -0.065, 24.315], [-1.164, 2.665, 24.306], [-6.404, 2.662, 24.313], [-5.094, 1.304, 26.515], [-2.471, 4.014, 26.509], [0.15, 1.305, 26.518], [-2.469, 1.297, 26.496], [0.148, 4.017, 26.501], [-5.1, -1.416, 26.502]]}}], "notes_on_the_results": {"notes": ["the search could add or remove atoms at the chemical potentials given, as if from a reservoir, and the interface energy includes what that gained; had the two crystals been their only source, with pure elements left over or the alloy's proportions shifted, the same cells would give 2.20 J/m², or less if those elements reacted in turn"]}, "run_times": ["structure search with the learned potential PET-MAD (136 atoms): 618 s on 16 vCPUs (AMD EPYC).", "r²SCAN relaxation in our DFT code (136 atoms): 355 s on 16 vCPUs (Intel Xeon).", "r²SCAN single point in our DFT code (136 atoms): 912 s on 16 vCPUs (AMD EPYC)."]}